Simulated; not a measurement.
{"formula": "Zn2(PO4)(OH)", "space_group": "P-1", "property": "quasiparticle band gap", "method": {"name": "G₀W₀ from r²SCAN with the DFT code's correction for the incomplete basis and the self-energy's off-diagonal terms, without phonons or spin–orbit coupling, but for the values that name the coupling", "program": "The DFT code, with the basis correction and the off-diagonal terms from", "known_error": "In our tests on 8 compounds of Zn, G₀W₀ from r²SCAN with the basis correction and the self-energy's diagonal alone missed 4 measured band gaps by 0.3 eV on average (by 11% in the median) and by 0.6 at worst, and was too wide in 3 and too narrow in 1. It lay from 0.13 eV below to 1.20 eV above the 4 measured optical gaps, which excitons can lower, and differed from them by 18% in the median. Spin–orbit coupling was included in those tests. This record also has the off-diagonal terms, which usually narrow the gaps of Zn's oxides. With them and with spin–orbit coupling, in 3 compounds of Zn, G₀W₀ from r²SCAN missed 3 measured band gaps by 0.2 eV on average (by 9% in the median) and by 0.3 at worst, and was too wide in 2 and too narrow in 1."}, "notes": ["For the gap with spin–orbit coupling, each band edge is moved as the coupling moves it in r²SCAN.", "Excitons absorb light below this gap: by some tens of meV in a covalent semiconductor, by up to several tenths of an eV in an oxide, and by 1 to 4 eV where molecular ions or separate groups, such as NO₂⁻ or VO₄³⁻, hold them.", "Coordinates of k are in the reciprocal axes of the conventional cell."], "values": {"band_gap_eV": 6.69, "gap_type": "indirect", "valence_top_at": "zone-boundary point k = (0.5, 0, 0.5)", "conduction_bottom_at": "Γ", "least_direct_gap_eV": 6.76, "least_direct_gap_at": "Γ", "numerical_error_eV": 0.25, "quasiparticle_weight_at_valence_top": 0.8, "quasiparticle_weight_at_conduction_bottom": 0.86, "gap_between_the_same_states_in_r²SCAN_eV": 4.01, "gap_between_the_same_states_with_bare_exchange_eV": null, "band_gap_with_spin_orbit_eV": 6.69, "least_direct_gap_with_spin_orbit_eV": 6.76}, "structure": {"cell": {"a": 5.539, "b": 5.688, "c": 6.482, "alpha": 77.25, "beta": 77.39, "gamma": 87.05}, "sites": [["Zn", "2i", 0.0276, 0.2371, 0.3101], ["Zn", "2i", 0.3863, 0.7486, 0.0075], ["H", "2i", 0.433, 0.4037, 0.3235], ["P", "2i", 0.1634, 0.2512, 0.7753], ["O", "2i", 0.031, 0.7479, 0.0128], ["O", "2i", 0.0577, 0.1134, 0.6341], ["O", "2i", 0.2246, 0.5098, 0.6499], ["O", "2i", 0.36, 0.3876, 0.2039], ["O", "2i", 0.3997, 0.1208, 0.834]], "relaxed_in": "r²SCAN", "starting_structure": "a measured one from the Crystallography Open Database"}, "ground_state": {"method": "r²SCAN", "program": "dft", "energy_above_hull_meV_per_atom": 0, "band_gap_eV": 4.01, "magnetic_order": "none"}, "notes_on_the_results": {"notes": ["On 36 k-points, with the screening and the empty bands cut off at 100 eV, G₀W₀'s gap is an unconverged 6.19 eV between the two states that form the edges with the basis correction, but before the bands mix. Extrapolating the mesh, from 16 and 36 points, changes that by −0.02 eV. The DFT code's own correction for the incomplete basis, taken from two further runs on that finer mesh, one without it and one with it and with the program's own choice of bands and screening cutoff, changes it by +0.63 eV. The self-energy's off-diagonal terms, which let the bands mix, are from one more run on that mesh, and change the gap by −0.11 eV. An edge lies between the mesh's points, where the correction is interpolated. The numerical error is about ±0.25 eV, mostly from the basis. The basis's share of that error isn't measured for this crystal, but is taken as 40% of the correction, and at least 0.25 eV. That of the mixing isn't estimated, and is left out.", "An edge lies at a k-point that only the coarser mesh has, so the gap with bare exchange isn't given.", "Where r²SCAN mixes Zn's filled 3d levels into the valence top, the off-diagonal terms can undo part of that and raise the top, though no second code has checked by how much.", "The weights Z, the gaps between the same states and any remark on the bands' order are for the states before they mix.", "The compact d levels of Zn converge very slowly with the basis in GW, so where they form a band edge, the gap rests on the DFT code's correction for that basis, and may be off by a few tenths of an eV. Its accuracy isn't established for Zn, where the error may be larger.", "Spin–orbit coupling changes r²SCAN's gap by under 0.02 eV.", "The quasiparticle equation is linearised, but for the off-diagonal terms' effect, which is the difference between its roots with and without them. The weights Z are from the runs without the basis correction.", "The DFT code gives the quasiparticle levels and their correction for the basis, and our own scripts extrapolate them in k-points and interpolate them onto a denser mesh of k-points."]}, "run_times": {"this_property": ["G₀W₀@r²SCAN quasiparticle energies with their ground state (18 atoms, 16 k-points, 501 bands, 100 eV screening cutoff): 29 s on 4 vCPUs (AMD EPYC).", "G₀W₀@r²SCAN quasiparticle energies with their ground state (18 atoms, 36 k-points, 501 bands, 100 eV screening cutoff): 23 s on 16 vCPUs (AMD EPYC).", "r²SCAN single point with band energies, 2 runs (18 atoms, 48 k-points): 9 s (bands at 2 k-points) and 11 s (bands at 21 k-points) on 4 vCPUs (AMD EPYC).", "G₀W₀@r²SCAN quasiparticle energies without the basis correction, with their ground state (18 atoms, 36 k-points, 501 bands, 100 eV screening cutoff): 3.5 min on 4 vCPUs (Intel Xeon).", "G₀W₀@r²SCAN quasiparticle energies with the basis correction, with their ground state (18 atoms, 36 k-points, 326 bands, 100 eV screening cutoff): 3.7 min on 4 vCPUs (Intel Xeon).", "G₀W₀@r²SCAN quasiparticle energies with the basis correction and off-diagonal terms, with their ground state (18 atoms, 36 k-points, 326 bands, 100 eV screening cutoff): 2.1 min on 4 vCPUs (Intel Xeon).", "r²SCAN+SOC single point with band energies (18 atoms, 48 k-points, with a search for the band edges over many further k-points): 26 s on 16 vCPUs (AMD EPYC).", "Together these used 54 vCPU-minutes."]}}